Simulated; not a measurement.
{"formula": "KHg(CN)2I", "space_group": "Cmcm", "property": "refractive index and optical absorption", "method": {"name": "r²SCAN+rVV10 by independent particles, moved to HSE06's gap, without excitons, local fields, phonons or spin–orbit coupling", "program": "dft", "known_error": "In our tests on 54 crystals with direct gaps over 1.2 eV, it missed the refractive index measured below the gap by 3% on average, while Abbe numbers were about a quarter too high, and absorption near the edge was often only half the measured."}, "notes": ["If p, d or f levels of Hg and I form a band edge, spin–orbit coupling mixes them, which can shrink the spread between polarisations.", "The onsets share the error of HSE06's gap. In our tests on 150 semiconductors to which it gave 1 to 4 eV, HSE06 missed the measured gap by 0.3 eV on average, and was up to about 1 eV too narrow in ionic ones.", "Coordinates of k are in the reciprocal axes of the conventional cell.", "The remaining notes are on the crystal's structure and ground state.", "The gap in r²SCAN+rVV10 is typically 20 to 30% too narrow, by our tests.", "With spin–orbit coupling a gap in r²SCAN+rVV10 is usually too narrow, so it needn't be nearer the real one than the gap without."], "caution": "Some of these results are doubtful; see the notes after them.", "values": {"refractive_index_at_long_wavelengths": 1.89, "electronic_permittivity": 3.57, "refractive_index_at_589_nm": 1.96, "refractive_index_at_589_nm_by_polarisation": {"along a": 1.94, "along b": 1.95, "along c": 1.99}, "birefringence_at_long_wavelengths": 0.045, "birefringence_at_589_nm": 0.052, "abbe_number": 16, "onset_of_direct_absorption_at_1_per_μm_eV": 3.73, "onset_above_band_gap_eV": 0.18, "onset_of_direct_absorption_at_10_per_μm_eV": 4.1, "direct_absorption_at_589_nm_per_μm": 0, "efficiency_of_an_ideal_solar_cell_0.5_μm_thick_by_direct_absorption_percent": 0.4}, "structure": {"cell": {"a": 4.394, "b": 15.98, "c": 9.542}, "sites": [["K", "4c", 0, 0.2373, 0.25], ["Hg", "4a", 0, 0, 0], ["C", "8f", 0, 0.1231, 0.5563], ["N", "8f", 0, 0.1934, 0.5857], ["I", "4c", 0, 0.553, 0.25]], "relaxed_in": "r²SCAN+rVV10", "starting_structure": "a calculated one from the Materials Project"}, "ground_state": {"method": "r²SCAN+rVV10", "program": "dft", "energy_above_hull_meV_per_atom": 368, "magnetic_order": "none"}, "notes_on_the_results": {"notes": ["Every transition is moved up by 0.63 eV, which makes the least direct gap 3.68 eV, as in HSE06. The band gap in HSE06 is 3.55 eV, and without phonons nothing is absorbed between the two.", "The transition across r²SCAN+rVV10's least direct gap, at the zone-boundary point k = (0, 1, 0), is allowed: its Kane energy 2|p|²/m is 1.23 eV, as a mean over polarisations (0.00 along a, 0.00 along b and 3.7 along c).", "Some polarisation reaches 1 per μm at 3.69 eV, and at 4.44 eV all of them do, a spread of 0.75 eV. By axis, it is first reached at 3.89 eV along a, 4.44 eV along b and 3.69 eV along c.", "Up to 11 eV, the mean ε₂, smoothed by 0.1 eV, has peaks of 5.0 at 4.5 eV and 5.6 at 8.9 eV.", "Spin–orbit coupling, which is left out, narrows the least direct gap by 0.31 eV, and may move the onsets by as much."]}, "run_times": {"this_property": ["HSE06 single point (14 atoms, 48 k-points): 16 s on 16 vCPUs (AMD EPYC).", "r²SCAN+rVV10 single point with independent-particle optics (14 atoms, 60 k-points, 126 bands, k·p interpolation between the k-points): 62 s on 4 vCPUs (AMD EPYC).", "r²SCAN+rVV10 single point with independent-particle optics (14 atoms, 60 k-points, 1 k-point for the optics, 28 empty bands): 31 s on 4 vCPUs (AMD EPYC).", "Together these used 10 vCPU-minutes."]}}